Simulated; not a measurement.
{"step": "AlH(CH3)2Cl* → AlH(CH3)2* + Cl*", "face": "RuAl(100)", "about": "Part of a network of reactions for the thermal atomic layer deposition of RuAl on itself. The slab was cut from the crystal at rev-vdW-DF2's lattice (a = 2.993 Å), and is 8.8 Å thick, with its lowest 57% of atoms held and Al outermost. In rev-vdW-DF2 it had the lowest surface energy of 8 endings of 5 low-index faces that aren't polar, each in its smallest cell, at chemical potentials midway between those of the film's equilibria with its two neighbouring solids. In rev-vdW-DF2's tests of this slab with Cl, CO and an adatom, a finer k-mesh than the energies' moved an energy of adsorption by up to 0.02 eV (0.9%), a wider cell (where the site was the same) by 0.02 eV (0.9%), and more held layers by 0.02 eV (1.2%), where the percentages are of those energies' mean size.", "method": "Plane-wave PAW DFT in our DFT code. rev-vdW-DF2 made the structures and vibrations, from starts that learned potentials proposed, and r²SCAN+rVV10, optB88-vdW and RPBE are single points on those structures. optB88-vdW is close kin to rev-vdW-DF2, so their agreement shows little, and RPBE has no dispersion, so it binds large fragments too weakly. A star marks what is adsorbed. Each fragment is alone in its cell on a clean face, where a film that grows is crowded and rough. Energies are electronic, with no zero-point energy unless they say so. The slab is Al48Ru36, with its lowest 48 atoms held, in a cell of 1.07 nm² by 25 Å, with a dipole correction. Its k-mesh is 2×2 shifted for structures and 3×3 for energies, which are extrapolated from a Gaussian smearing of 0.2 eV. Each energy had a search for lower electronic states. rev-vdW-DF2's also tested for a magnet, and the other methods have spin only where it found one. Wavenumbers are with the slab held still, so by the reduced mass the stretch of a bond to one of its atoms is too low, by up to about half where that atom is much the lighter. Reactants and products are each at their lowest found, and apart, from runs that aren't among those timed here. For a metal complex that any cycle doses, a whole silane, H2, O2, O3 and N2O, that is only among the forms in which it lands from the gas. Atoms count as bonded within 1.22 times the sum of their covalent radii plus 0.1 Å, and hollows of different stacking aren't told apart.", "search": "The learned potential PET-MAD began 18 scans and 40 guesses with the bonds half made, and refined the lowest, which it also tried at 24 other places. Another learned potential climbed from 32 copies of the lowest tops. DFT tried 4 of the lowest paths, and a lower one may exist. Moves between sites and conformers are taken to be faster than the step. One calculator jumped between all these structures, which is the likely cause of any warning on its trajectory's energy.", "known_errors": ["Against 15 barriers of small molecules on Ru, Rh, Ir and NiAl, derived from measurements (three are those of functionals that match molecular beams, one of them RPBE), the mean absolute error was 0.41 eV (46% of the mean size) in rev-vdW-DF2, 0.50 (55%) in r²SCAN+rVV10, 0.35 (39%) in optB88-vdW and 0.16 (18%) in RPBE. On average rev-vdW-DF2 put the 7 from the gas 0.56 eV (77%) too low, the 5 splittings on the surface 0.29 eV (31%) too low and the 3 recombinations 0.28 eV (22%) too high. In rev-vdW-DF2, 29 differences between them of over 0.2 eV (0.87 on average) were 58% off, and 86% had the right sign. So rev-vdW-DF2 missed our pass mark (0.2 eV and 25%, with differences under 50% off and 85% right in sign). RPBE met it. Trends between faces are barely tested. No measured case had a halogen, a precursor or a large ligand, or was on Mo or a silicide.", "In all 26 whole reactions that were checked against tabulated enthalpies (of metal halides, carbonyls and RuO₄), all four methods put the way from the gaseous precursor to the film too far uphill, by a mean 1.6 to 1.9 eV a molecule (47% to 57% of the mean size). Their spread doesn't show this error, and how it's shared among the steps is unknown.", "A random 162 steps were searched again on PET-MAD alone, about three times as hard and from another seed. In rev-vdW-DF2 its top was over 0.1 eV lower (about 14% of a typical barrier) in 24, and that much higher in 11. Only 10 of the lower ones were converged saddles that lead to the products, and those were at most 0.5 eV lower.", "As a test of the program alone, VASP made r²SCAN+rVV10 single points on the same structures for 1099 steps of smaller fragments without spin. Its barriers differed from our DFT code's by a mean 0.004 eV (0.6% of their mean size), and by at most 0.03."], "outcome": "The top is a saddle that was converged on DFT's forces, with a negative curvature along its mode. DFT relaxations from its two sides gave the structures before and after it. Those could stop at 0.05 eV/Å, so either may be a shelf and no true minimum.", "top_above_the_reactants_eV": {"rev-vdW-DF2": 0.1, "r²SCAN+rVV10": 0.16, "optB88-vdW": 0.08, "RPBE": 0.04, "range": "0.12 eV, of values near zero (0.08 eV without RPBE)"}, "reaction_energy_eV": {"rev-vdW-DF2": 0.02, "r²SCAN+rVV10": 0.07, "optB88-vdW": -0.02, "RPBE": -0.19, "range": "0.26 eV, of values near zero (0.09 eV without RPBE)", "signs": "differ, but only by RPBE's"}, "rates": {"about": "By transition-state theory, at kT/h over the highest in free energy of the top and the two sides, with no tunnelling, diffusion or count of equivalent paths. Where two fragments meet, a constant is per site, and is to be multiplied by both coverages. The adsorbate's atoms vibrate harmonically on a rigid slab, with imaginary modes and those under 50 cm⁻¹ raised to that, which understates the entropy of what is loosely bound.", "°C": [200, 300, 400], "forward": {"rev-vdW-DF2_zero_point_change_to_the_top_eV": 0.0, "rev-vdW-DF2_prefactor_over_the_top_at_300_°C_per_s": "3.5e+12", "log10_rate_constant_per_s": {"rev-vdW-DF2": [11.4, 11.6, 11.8], "r²SCAN+rVV10": [10.8, 11.2, 11.4], "optB88-vdW": [11.7, 11.9, 12.0], "RPBE": [12.1, 12.2, 12.2], "range": [1.3, 1.0, 0.8], "range_without_RPBE": [0.9, 0.7, 0.6]}}, "backward": {"rev-vdW-DF2_zero_point_change_to_the_top_eV": 0.0, "rev-vdW-DF2_prefactor_over_the_top_at_300_°C_per_s": "1.1e+12", "log10_rate_constant_per_s": {"rev-vdW-DF2": [11.1, 11.3, 11.4], "r²SCAN+rVV10": [11.1, 11.3, 11.4], "optB88-vdW": [11.0, 11.2, 11.3], "RPBE": [9.6, 10.0, 10.3], "range": [1.5, 1.3, 1.1], "range_without_RPBE": [0.1, 0.1, 0.1]}}}, "in_rev-vdW-DF2": {"apart": {"AlH(CH3)2Cl*": "Al to 4 Al and 1 Ru; C to 1 Al; Cl to 1 Al; H to 1 Al", "AlH(CH3)2*": "Al to 4 Al and 1 Ru; C to 1 Al; H to 1 Al", "Cl*": "Cl to 1 Al"}, "along_the_path": {"before": {"eV_against_the_top_on_the_structures_mesh": -0.11, "parting_Al1–Cl10_Å": 2.66, "bonded": "Al to 4 Al and 1 Ru; C to 1 Al; Cl to 1 Al; H to 1 Al"}, "top": {"eV_against_the_top_on_the_structures_mesh": 0.0, "parting_Al1–Cl10_Å": 3.47, "bonded": "Al to 4 Al and 1 Ru; C to 1 Al; Cl to 2 Al; H to 1 Al"}, "after": {"eV_against_the_top_on_the_structures_mesh": -0.01, "parting_Al1–Cl10_Å": 3.86, "bonded": "Al to 4 Al and 1 Ru; C to 1 Al; Cl to 2 Al; H to 1 Al"}}, "at_the_top": {"bonds_to_the_slab_Å": {"Al1–Al(s)": [2.59, 2.64, 2.92, 3.0], "Al1–Ru(s)": [2.67], "C6–Al(s)": [2.34], "Cl10–Al(s)": [2.38, 2.71], "H11–Al(s)": [1.73]}, "own_bonds_Å": {"Al1–C2": 1.99, "Al1–C6": 2.08, "Al1–H11": 1.76}, "bader_charge_e": -1.17, "bader_charges_e": {"Al1": 2.11, "C2": -0.71, "C6": -0.86, "Cl10": -0.86}, "work_function_eV": {"clean": 3.36, "with_it": 3.88}, "d_band_centre_of_the_bonded_atoms_when_clean_eV": -1.24, "largest_move_of_a_slab_atom_Å": 0.36, "wavenumbers_cm-1": "19i 75 84 113 129 143 167 175 188 211 244 265 469 523 602 617 636 654 711 1179 1203 1254 1363 1377 1391 1392 1400 2891 2908 2944 2966 3010 3011", "structure_Å": "Al1 0.00 0.00 1.74; C2 -1.25 -0.78 3.08; H3 -2.29 -0.45 2.93; H4 -0.96 -0.44 4.08; H5 -1.24 -1.88 3.08; C6 1.93 0.24 2.49; H7 1.76 -0.48 3.31; H8 1.97 1.26 2.91; H9 2.97 -0.01 2.19; Cl10 1.33 -3.17 2.20; H11 -0.44 1.70 1.84; Ru(s) -0.07 -0.29 -0.90; Al(s) 0.40 -2.49 0.12; Al(s) -0.54 1.96 0.13; Al(s) 2.11 0.15 0.16; Al(s) -2.26 -0.72 0.04; Al(s) 2.76 -3.97 0.04"}}, "run_times": ["a search for a fragment's poses with the learned potential PET-MAD (95 atoms): 408 s on 16 vCPUs (AMD EPYC).", "a search for a step's saddles with the learned potential PET-MAD (95 atoms): 912 s on 16 vCPUs (AMD EPYC).", "rev-vdW-DF2 search for a saddle and its ends in our DFT code, with the learned potential PET-MAD choosing the steps, 2 runs (95 atoms): 405 to 888 s each on 16 vCPUs (AMD EPYC).", "rev-vdW-DF2 relaxation of a slab in our DFT code (84 atoms): 28 s on 16 vCPUs (AMD EPYC).", "rev-vdW-DF2 single point on a slab in our DFT code, with a search for lower electronic states, 3 runs (84 to 95 atoms): 19 to 322 s each on 16 vCPUs (AMD EPYC).", "r²SCAN+rVV10 single point on a slab in our DFT code, with a search for lower electronic states, 2 runs (84 to 95 atoms): 89 to 158 s each on 16 vCPUs (AMD EPYC).", "optB88-vdW single point on a slab in our DFT code, with a search for lower electronic states, 2 runs (84 to 95 atoms): 42 to 70 s each on 16 vCPUs (AMD EPYC).", "RPBE single point on a slab in our DFT code, with a search for lower electronic states, 2 runs (84 to 95 atoms): 21 to 38 s each on 16 vCPUs (AMD EPYC).", "searches for saddles and their ends with a learned potential, and not DFT (95 atoms): 23 s on one shared H100.", "rev-vdW-DF2 force constants of an adsorbate by finite differences in our DFT code, 2 runs (95 atoms): 486 to 704 s each on 16 vCPUs (AMD EPYC)."]}